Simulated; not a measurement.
{"formula": "Na2Tl2CoF6", "space_group": "C2/m", "property": "magnetic ground state among collinear orders", "method": {"name": "r²SCAN+U (U = 2.3 eV on Co)", "program": "dft", "known_error": "On oxides and halides with a U in our tests, it told rightly whether a magnet has a net moment or is an antiferromagnet in 158 of 184, missed measured ordered moments by 0.3 μB on average, and gave an order to 10 of 11 that really have none. Its competing phases and elements may have used any of our builds. Put on one zero, their energies agreed within 0.13 meV per atom in nine of ten, but about one magnetic run in fifty ended in another state."}, "notes": ["The moments are spins alone, and a site's is that within a sphere whose radius is about 0.4 of its atom's shortest bond.", "The values with spin–orbit coupling rest on a further run, with no atom moved and the spins started along c. All the others leave it out.", "In our tests on five chlorides and bromides, the gap in r²SCAN with a U was up to 1.5 eV too narrow. We have tested no fluoride, whose gap may be several eV too narrow.", "With spin–orbit coupling a gap in r²SCAN+U is usually too narrow, so it needn't be nearer the real one than the gap without."], "caution": "Some of these results are doubtful; see the notes after them.", "values": {"magnetic_order": "ferromagnetic", "kind_of_order_is_decided_in_this_method": false, "net_moment_μB_per_formula_unit": 3.0, "magnetisation_T": 0.2, "site_moments_μB": {"Co": 2.65}, "with_spin_orbit": {"sizes_of_spin_moments_μB": {"Co": 2.65}, "net_spin_moment_μB_per_formula_unit": 3.0}, "without_it_on_the_same_k_points": {"sizes_of_spin_moments_μB": {"Co": 2.65}, "net_spin_moment_μB_per_formula_unit": 3.0}, "list_of_orders": [{"order": "spins opposed in none of the Co–Co pairs at 5.71 Å and all at 6.51 Å", "energy_meV_per_magnetic_atom": -0.2}, {"order": "spins opposed in half of the Co–Co pairs at 5.71 Å and none at 6.51 Å", "energy_meV_per_magnetic_atom": -0.1}, {"order": "spins opposed in all of the Co–Co pairs at 5.71 Å and all at 6.51 Å", "energy_meV_per_magnetic_atom": -0.1}, {"order": "spins opposed in half of the Co–Co pairs at 5.71 Å and all at 6.51 Å", "energy_meV_per_magnetic_atom": -0.1}, {"order": "parallel spins", "energy_meV_per_magnetic_atom": 0}]}, "structure": {"cell": {"a": 5.853, "b": 9.81, "c": 6.511, "beta": 107.15}, "sites": [["Na", "4g", 0, 0.3383, 0], ["Tl", "4h", 0, 0.1751, 0.5], ["Co", "2a", 0, 0, 0], ["F", "4i", 0.2325, 0, 0.812], ["F", "8j", 0.2083, 0.1531, 0.177]], "relaxed_in": "r²SCAN+U (U = 2.3 eV on Co)", "starting_structure": "a calculated one from the Alexandria database"}, "ground_state": {"method": "r²SCAN+U", "program": "dft", "energy_above_hull_meV_per_atom": 51}, "notes_on_the_results": {"notes": ["By their coarse meshes of k-points, the list's energies can be several meV off.", "The lowest orders that were compared lie within 1 meV per magnetic atom of each other, so in this method the crystal would order only below about 10 K, if at all, unless other pairs of spins couple more strongly.", "The magnetic order is undecided, since the lowest states are too close to rank with confidence. One of them has opposed spins and no net moment, and the values are for another.", "No state is clearly lower than this one, of those found from seven collinear starts. The list's distances and energies, per Co, are from rougher runs with fewer k-points, on the structure relaxed from parallel spins. With the full k-points, and relaxed only where that promised a gain, the best other state lies 0.1 meV per Co lower. That is so slight that parallel spins are shown by convention. The gap depends on the order: in r²SCAN+U and on the same k-points, another state, with opposed spins and no net moment, has a gap that is 0.09 eV wider. The list leaves out further states, from 0.0 up.", "The electrons with a U may settle in several states, and this is the lowest that a search found in this cell."]}}